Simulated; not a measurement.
{"formula": "SrCuTeF", "space_group": "P4/nmm", "property": "Seebeck coefficient against doping and temperature", "of": {"carriers": "holes"}, "method": {"name": "Boltzmann equation at a constant relaxation time, on r²SCAN's bands with spin–orbit coupling", "program": "The DFT code and BoltzTraP2 26.3.1"}, "notes": ["BoltzTraP2 interpolated the bands from 159 k-points that symmetry leaves distinct, and misses further points near the edges by about 1 meV.", "Each mass is that of one parabolic band with as many holes and the same conductivity or Seebeck coefficient.", "While one sign of carrier conducts, the coefficient depends on how the relaxation time changes with energy, and not on its length. The second set of values has scattering in proportion to the density of states, which in doped crystals missed measurements by more, nearly always falling short, and sometimes had the wrong sign.", "Doping only moves the Fermi level in the static crystal's bands, which is crude at 10²¹ per cm³. Phonon drag and polarons are left out, and whether the crystal can be so doped or so heated isn't calculated.", "The remaining notes are on the crystal's structure and ground state.", "r²SCAN puts Cu's and Ag's filled d levels too high, so such a compound's gap is typically 0.6 to 1.1 eV too narrow, and can close.", "With spin–orbit coupling a gap in r²SCAN is usually too narrow, so it needn't be nearer the real one than the gap without."], "caution": "Some of these results are doubtful; see the notes after them.", "structure": {"origin_choice": 2, "cell": {"a": 4.24, "c": 9.206}, "sites": [["Sr", "2c", 0.25, 0.25, 0.3542], ["Cu", "2a", 0.75, 0.25, 0], ["Te", "2c", 0.25, 0.25, 0.8262], ["F", "2b", 0.75, 0.25, 0.5]], "relaxed_in": "r²SCAN", "starting_structure": "a calculated one from the Materials Project"}, "values": {"net_doping_per_cm3": [1e+18, 1e+19, 1e+20, 1e+21], "seebeck_coefficient_microvolt_per_K": {"300 K": [498, 301, 118, 49], "600 K": [592, 395, 208, 89], "900 K": [660, 463, 272, 120]}, "seebeck_coefficient_with_scattering_by_density_of_states_microvolt_per_K": {"300 K": [462, 266, 81, 18], "600 K": [536, 339, 148, 42], "900 K": [591, 393, 201, 66]}, "seebeck_coefficient_by_axis_microvolt_per_K": {"a": {"300 K": [498, 301, 118, 49], "600 K": [592, 395, 208, 89], "900 K": [660, 462, 272, 120]}, "c": {"300 K": [403, 206, 81, 110], "600 K": [634, 444, 310, 169], "900 K": [783, 587, 402, 205]}}, "conductivity_over_relaxation_time_1e18_per_ohm_m_s": {"300 K": [0.042, 0.42, 3.6, 24], "600 K": [0.034, 0.33, 3.1, 24], "900 K": [0.029, 0.29, 2.8, 23]}, "conductivity_over_relaxation_time_by_axis_1e18_per_ohm_m_s": {"a": {"300 K": [0.063, 0.62, 5.5, 36], "600 K": [0.05, 0.5, 4.7, 36], "900 K": [0.043, 0.43, 4.2, 35]}, "c": {"300 K": [0.00016, 0.0014, 0.0051, 0.15], "600 K": [9e-05, 0.00088, 0.0079, 0.18], "900 K": [0.00012, 0.0012, 0.012, 0.21]}}, "undoped_seebeck_coefficient_microvolt_per_K": {"900 K": -402}, "undoped_seebeck_coefficient_with_scattering_by_density_of_states_microvolt_per_K": {"900 K": -823}, "undoped_seebeck_coefficient_by_axis_microvolt_per_K": {"a": {"900 K": -362}, "c": {"900 K": -1047}}, "undoped_conductivity_over_relaxation_time_1e18_per_ohm_m_s": {"900 K": 0.00017}, "undoped_conductivity_over_relaxation_time_by_axis_1e18_per_ohm_m_s": {"a": {"900 K": 0.00024}, "c": {"900 K": 2.9e-05}}, "undoped_carriers_of_each_sign_per_cm3": {"900 K": 1700000000000000.0}, "fermi_level_below_the_valence_band_top_eV": {"300 K": [-0.09, -0.03, 0.05, 0.25], "600 K": [-0.24, -0.12, 0.01, 0.24], "900 K": [-0.41, -0.23, -0.04, 0.22]}, "conductivity_mass_in_electron_masses": {"300 K": [0.67, 0.68, 0.77, 1.2], "600 K": [0.84, 0.84, 0.91, 1.2], "900 K": [0.97, 0.98, 1.0, 1.2]}, "seebeck_mass_in_electron_masses": {"300 K": [1.0, 1.0, 0.96, 1.6], "600 K": [1.1, 1.1, 1.1, 1.6], "900 K": [1.2, 1.2, 1.3, 1.5]}, "highest_power_factor_over_relaxation_time_1e10_W_per_m_K2_s": {"300 K": 5.7, "600 K": 19, "900 K": 33}, "doping_at_that_power_factor_per_cm3": {"300 K": 1e+21, "600 K": 1e+21, "900 K": 9e+20}, "seebeck_coefficient_at_that_power_factor_microvolt_per_K": {"300 K": 49, "600 K": 89, "900 K": 126}, "with_a_coefficient_of_at_least_100_microvolt_per_K": {"highest_power_factor_over_relaxation_time_1e10_W_per_m_K2_s": {"300 K": 5.6, "600 K": 19}, "doping_at_that_power_factor_per_cm3": {"300 K": 5e+19, "600 K": 7e+20}, "seebeck_coefficient_at_that_power_factor_microvolt_per_K": {"300 K": 165, "600 K": 101}}, "gap_of_these_bands_eV": 1.69}, "ground_state": {"method": "r²SCAN", "program": "dft", "energy_above_hull_meV_per_atom": 11, "magnetic_order": "none"}, "notes_on_the_results": {"notes": ["The bands have a gap of 1.69 eV, against a gap of 1.84 eV without spin–orbit coupling.", "Within 0.3 eV of their top, the valence bands have maxima at Γ (one valley) and at Γ (one valley, 0.27 eV lower).", "The undoped values hang on the gap, and the coefficient above all on the assumption that electrons and holes have the same relaxation time. At 900 K they hold only for a perfect crystal, since a real one's defects can outnumber so few carriers. At 900 K the coefficient can be tens of μV/K off, since the sums count no state over 18 kT from the Fermi level. At 300 and 600 K the gap is too wide for the sums to give them.", "The values without an axis are for grains of all orientations side by side. It can conduct under 5% as well along c as it does at best, so the coefficient there is of little use.", "The highest power factor is sought among the dopings of 10¹⁷ to 10²¹ per cm³ that give the coefficient the carriers' own sign, and leave the Fermi level within 0.5 eV of the gap. At 300 and 600 K it is still rising at one of those limits. At 300 and 600 K its coefficient is under 100 μV/K in size, so the carriers' own conduction of heat would leave a poor thermoelectric."], "on_the_method": {"known_error": "In our only tests with gaps over 1 eV in r²SCAN, on three oxides and TiCoSb, whose gaps reach 2.2 eV, it fell short of all 14 measured coefficients, typically by a third."}}, "run_times": {"this_property": ["r²SCAN+SOC single point with band energies, 3 runs (8 atoms, 64 k-points): from 14 s (bands at 40 k-points) to 16 s (bands at 67 k-points) on 16 vCPUs (AMD EPYC), summing to 44 s.", "BoltzTraP2, band interpolation and Boltzmann transport (8 atoms, 8 bands, 159 irreducible k-points): 4 s on 4 vCPUs (AMD EPYC).", "BoltzTraP2, band interpolation and search for valleys (8 atoms, 8 bands, 159 irreducible k-points): 3 s on 4 vCPUs (AMD EPYC).", "Together these used 12 vCPU-minutes."]}}